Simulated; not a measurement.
{"formula": "SrCo(PO4)2", "space_group": "C2/m", "property": "relaxed structure and formation energy", "method": {"name": "r²SCAN+U (U = 2.3 eV on Co)", "program": "dft", "known_error": "On oxides and halides with a U in our tests, it missed measured formation enthalpies by 0.03 eV per atom and volumes by 1% on average. Its competing phases and elements may have used any of our builds. Put on one zero, their energies agreed within 0.13 meV per atom in nine of ten, but about one magnetic run in fifty ended in another state."}, "notes": ["The hull is built from a list of measured and predicted phases of these elements, in the same method. Most of those were relaxed by a learned potential and then loosely by DFT, which in a few left the potential's cell as it was.", "The energies of the metals with a U, and of O₂, F₂ and Cl₂, each have a shift that is fitted to measured formation enthalpies.", "A label such as O1 counts that element's sites, in the structure's order.", "The formation energy is relative to fcc Sr (ferromagnetic in r²SCAN, unlike the real metal; the moments lower that metal by about 8 meV per Sr atom), Co's fitted energy, black P (measured enthalpies usually start from red P or else from white P, which lies higher) and O₂'s fitted energy.", "Its gap is called direct or indirect in the zone of the magnetic cell, which is twice as large as the crystal's primitive cell and folds its bands.", "In our tests on oxides, the gap in r²SCAN with a U missed measured ones by 0.5 eV on average, and was about as often too wide as too narrow.", "r²SCAN+U can choose the wrong magnetic order, or give one to a crystal that really has none."], "caution": "Some of these results are doubtful; see the notes after them.", "values": {"formation_energy_eV_per_atom": -2.336, "energy_above_hull_meV_per_atom": 88, "band_gap_eV": 0.78, "gap_is_direct": false, "least_direct_gap_eV": 1.01, "density_g_per_cm3": 3.91, "volume_Å3_per_atom": 11.9, "magnetic_order": "antiferromagnetic", "kind_of_order_is_decided_in_this_method": true, "net_moment_μB_per_formula_unit": 0.0, "dimensions_of_bonding": 3, "is_polar": false, "nearest_neighbours_Å": {"P–O": 1.51, "Co–O": 1.81, "Sr–O": 2.58}, "neighbours": {"Sr": "10 O (2 at 2.58, 4 at 2.61 and 4 at 3.00 Å)", "Co": "6 O (2 at 1.81 and 4 at 1.89 Å) [CoO₆ octahedron, angles 85 to 95°]", "P": "4 O (1 at 1.51, 1 at 1.54 and 2 at 1.56 Å)", "O1": "1 P at 1.54 Å and 1 Co at 1.81 Å (P–O–Co 137°)", "O2": "1 P at 1.51 Å and 3 Sr (1 at 2.58 and 2 at 3.00 Å)", "O3": "1 P at 1.56 Å, 1 Co at 1.89 Å (P–O–Co 132°) and 1 Sr at 2.61 Å"}, "shortest_distances_of_other_pairs_Å": {"Sr–Co": 3.66}, "lowest_mixture_of_other_formulas": [{"formula": "SrCoP2O7", "space_group": "P2_1/c", "share_of_atoms": 0.917, "formation_energy_eV_per_atom": -2.644, "structure_is_from": "the Materials Project"}, {"formula": "O2", "share_of_atoms": 0.083}], "energy_above_that_mixture_meV_per_atom": 88}, "structure": {"cell": {"a": 7.699, "b": 5.089, "c": 7.319, "beta": 94.97}, "sites": [["Sr", "2a", 0, 0, 0], ["Co", "2c", 0, 0, 0.5], ["P", "4i", 0.3721, 0, 0.7037], ["O", "4i", 0.2349, 0, 0.5371], ["O", "4i", 0.3105, 0, 0.894], ["O", "8j", 0.0133, 0.2505, 0.3114]], "relaxed_in": "r²SCAN+U (U = 2.3 eV on Co)", "before_relaxation": {"source": "a calculated one from the Alexandria database", "space_group": "C2/m", "cell": {"a": 7.834, "b": 5.143, "c": 7.416, "beta": 94.33}, "sites": [["Sr", "2a", 0, 0, 0], ["Co", "2c", 0, 0, 0.5], ["P", "4i", 0.3683, 0, 0.7041], ["O", "4i", 0.233, 0, 0.5397], ["O", "4i", 0.3076, 0, 0.8945], ["O", "8j", 0.0182, 0.2504, 0.3106]]}}, "notes_on_the_results": {"notes": ["A learned potential took the relaxation's first steps, and DFT finished it. Its relaxation looked for no distortion of lower symmetry, except any that an order of spins or orbitals brings. A separate calculation of its harmonic phonons, in the same method, gave an imaginary mode. That may mean that the crystal would distort at 0 K, but in a metal or a magnet it can also be only an error of that calculation. These values are for the structure as given.", "Through its 10 O, Sr shares edges with 6 Sr, 2 Co and 4 P, and corners with 2 P. Through its 6 O, Co shares edges with 2 Sr, and corners with 6 P. Through its 4 O, P shares edges with 2 Sr, and corners with 1 Sr and 3 Co.", "No other structure of this formula was found to lie lower.", "Occupations of the d shells' natural orbitals, out of 1 for each spin, with U = 2.3 eV on Co: Co, majority 1.00, 0.99 × 2, 0.47, 0.46 and minority 1.00, 0.99, 0.39, 0.38, 0.34.", "The electrons with a U may settle in several states, and this is the lowest that a search found in this cell."]}, "run_times": {"relaxation_and_ground_state": ["The learned potential PET-OMat, first guess at the structure, which DFT may not use (12 atoms): 8 s on 4 vCPUs (AMD EPYC).", "r²SCAN+U single point, 13 runs: from 9 s (12 atoms, 128 k-points, light settings) to 26 s (12 atoms, 64 k-points, spin-polarised) on 4 vCPUs (AMD EPYC), summing to 3.6 min.", "r²SCAN+U single point, 17 runs: from 9 s (24 atoms, 64 k-points, spin-polarised, light settings) to 32 s (12 atoms, 588 k-points, spin-polarised) on 16 vCPUs, summing to 4.5 min.", "r²SCAN+U search for the lowest filling of the orbitals, 3 runs (spin-polarised, light settings): from 20 s (24 atoms, 9 k-points) to 3.2 min (12 atoms, 18 k-points) on 4 vCPUs (AMD EPYC), summing to 5.0 min.", "r²SCAN+U relaxation, 5 runs: from 9 s (12 atoms, 128 k-points, 6 steps) to 77 s (24 atoms, 128 k-points, spin-polarised, 7 steps) on 16 vCPUs (AMD EPYC), summing to 2.8 min.", "r²SCAN+U single point with band energies, 2 runs (24 atoms, 192 k-points, spin-polarised): 29 s (bands at 24 k-points) and 59 s (bands at 141 k-points) on 16 vCPUs (AMD EPYC).", "Together these used 2.9 vCPU-hours."]}}